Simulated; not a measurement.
{"formula": "ZrTi5Fe6", "space_group": "Cmmm", "property": "electric field gradients and quadrupole couplings", "method": {"name": "r²SCAN", "program": "dft", "known_error": "In our tests on 74 crystals, 83 quadrupole couplings of various elements lay typically 10% from the measured ones, and within 25% four times in five, though small ones can be far off."}, "notes": ["The remaining notes are on the crystal's structure and ground state.", "r²SCAN puts the magnetic metals Cr, Fe and Co too low in energy beside many of their compounds, so one that has been made can seem unstable, most of all where that element is among its competing phases."], "caution": "Some of these results are doubtful; see the notes after them.", "structure": {"cell": {"a": 4.208, "b": 12.637, "c": 5.956}, "sites": [["Zr", "2a", 0, 0, 0], ["Ti", "2d", 0, 0, 0.5], ["Ti", "4i", 0, 0.3298, 0], ["Ti", "4j", 0, 0.3331, 0.5], ["Fe", "4l", 0, 0.5, 0.2588], ["Fe", "8n", 0, 0.1698, 0.2543]], "relaxed_in": "r²SCAN", "starting_structure": "a calculated one from the Alexandria database"}, "values": {"sites": null}, "ground_state": {"method": "r²SCAN", "program": "dft", "energy_above_hull_meV_per_atom": 58, "magnetic_order": "none"}, "notes_on_the_results": {"notes": ["The gradients are for atoms at rest. Vzz is the tensor's principal value of largest size, in 10²¹ V/m², and η its asymmetry. C_Q is the size of eQVzz/h, for ⁴⁹Ti, which has spin 7/2 and Q = +247 mb (Stone, IAEA, INDC(NDS)-0833, 2021). A site's number counts its element's sites in the structure's order. None is given as a value, since a gradient at Ti didn't settle.", "At Ti1, Vzz = −0.43 along a and η = 0.10, so ⁴⁹Ti has C_Q = 2.55 MHz and its highest NQR line at 0.546 MHz. A coarser mesh of k-points changes it by 15%.", "The gradient at Ti2 didn't settle, since its Vzz of about −0.07 changes by 0.05 on a coarser mesh of k-points.", "The gradient at Ti3 didn't settle, since its Vzz of about +0.18 changes by 0.06 on a coarser mesh of k-points.", "Vzz at other sites: Zr +0.46, Fe1 +0.82, Fe2 +0.54. Vzz at Zr is unsure, since it changes much with the k-points.", "At another element's site that isn't called unsure, a coarser mesh of k-points may change the gradient by up to a quarter, or by 0.04 × 10²¹ V/m² where it is small."]}, "run_times": {"this_property": ["r²SCAN single point with electric field gradients (12 atoms, 1,200 k-points): 17 s on 16 vCPUs (AMD EPYC).", "r²SCAN single point with electric field gradients (12 atoms, 540 k-points): 46 s on 4 vCPUs (Intel Xeon).", "Together these used 7.6 vCPU-minutes."]}}